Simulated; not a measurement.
{"formula": "CsSbF4", "space_group": "Pbam", "property": "electric field gradients and quadrupole couplings", "method": {"name": "r²SCAN", "program": "dft", "known_error": "In our tests on 74 crystals, 83 quadrupole couplings of various elements lay typically 10% from the measured ones, and within 25% four times in five, though small ones can be far off."}, "notes": ["The gradients are for atoms at rest. Vzz is the tensor's principal value of largest size. A coupling is the size of eQVzz/h, for the isotope's tabulated quadrupole moment Q (Stone, IAEA, INDC(NDS)-0833, 2021). A site's number counts its element's sites in the structure's order.", "Spin–orbit coupling is left out, which can move the gradients at and beside Sb. In our tests it moved some heavy elements' by next to nothing, and Bi's in Bi₂Se₃ by over half.", "The remaining notes are on the crystal's structure and ground state.", "The gap of a halide in r²SCAN is typically 25 to 35% too narrow, by our tests."], "structure": {"cell": {"a": 9.619, "b": 15.702, "c": 6.342}, "sites": [["Cs", "4g", 0.0914, 0.1155, 0], ["Cs", "4h", 0.1384, 0.7624, 0.5], ["Sb", "4g", 0.0292, 0.3712, 0], ["Sb", "4h", 0.2129, 0.499, 0.5], ["F", "4g", 0.112, 0.7182, 0], ["F", "4h", 0.1627, 0.0966, 0.5], ["F", "8i", 0.1106, 0.2949, 0.2236], ["F", "8i", 0.1237, 0.5857, 0.2442], ["F", "8i", 0.1596, 0.9524, 0.2796]], "relaxed_in": "r²SCAN", "starting_structure": "a measured one from the Crystallography Open Database"}, "values": {"sites": {"Cs1": {"Vzz_1e21_V_per_m2": -0.71, "asymmetry": 0.1, "isotope": "133Cs", "quadrupole_coupling_size_MHz": 0.059, "highest_NQR_line_MHz": 0.013}, "Cs2": {"Vzz_1e21_V_per_m2": 4.39, "asymmetry": 0.32, "isotope": "133Cs", "quadrupole_coupling_size_MHz": 0.364, "highest_NQR_line_MHz": 0.077}, "Sb1": {"Vzz_1e21_V_per_m2": -35.0, "asymmetry": 0.08, "Vzz_axis": "at 22° to its shortest bond (to F)", "isotope": "121Sb", "quadrupole_coupling_size_MHz": 459, "highest_NQR_line_MHz": 138}, "Sb2": {"Vzz_1e21_V_per_m2": -34.0, "asymmetry": 0.05, "Vzz_axis": "at 28° to its shortest bond (to F)", "isotope": "121Sb", "quadrupole_coupling_size_MHz": 446, "highest_NQR_line_MHz": 134}, "F1": {"Vzz_1e21_V_per_m2": 13.0, "asymmetry": 0.01}, "F2": {"Vzz_1e21_V_per_m2": 13.6, "asymmetry": 0.06}, "F3": {"Vzz_1e21_V_per_m2": 9.56, "asymmetry": 0.1}, "F4": {"Vzz_1e21_V_per_m2": 9.72, "asymmetry": 0.17}, "F5": {"Vzz_1e21_V_per_m2": 9.96, "asymmetry": 0.18}}}, "ground_state": {"method": "r²SCAN", "program": "dft", "energy_above_hull_meV_per_atom": 0, "magnetic_order": "none"}, "notes_on_the_results": {"notes": ["By Löwdin's projections, Sb1's p orbital along the axis of Vzz holds 0.71 electrons, and the two across it 0.43 each on average; Sb2's p orbital along the axis of Vzz holds 0.70 electrons, and the two across it 0.44 each on average. These counts move charge from anions to cations, so they compare only between sites with like neighbours, and to about 0.03 electron. In our tests such counts followed large changes of a gradient, but not always those of about 10%."]}, "run_times": {"this_property": ["r²SCAN single point with electric field gradients (48 atoms, 40 k-points): 24 s on 16 vCPUs (AMD EPYC).", "r²SCAN single point (48 atoms, 40 k-points): 46 s on 16 vCPUs (AMD EPYC).", "Together these used 19 vCPU-minutes."]}}